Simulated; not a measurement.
{"formula": "BiTa7O19", "space_group": "P-6c2", "property": "dielectric response", "method": {"name": "r²SCAN perturbation theory, at 0 K", "program": "dft", "known_error": "In our tests of r²SCAN on salts of Pb or Bi, without spin–orbit coupling, the static permittivity was typically 17% from the measured one and up to 68% (12 crystals), and no electronic permittivity under 10 was compared with a measurement."}, "notes": ["The indices and the reflectance, at normal incidence, hold well below the gap and above the vibrations, and the polarisability is by Clausius and Mossotti's relation. A single permittivity is a mean over directions, and the single index and the reflectance follow from the mean electronic permittivity. The principal indices are listed lowest first, and the birefringence is their spread.", "Tensors have x along a and y in the plane of a and b, and a Born tensor is that of the atom at its site's listed position, with a row for each direction of the field. An element's sites are numbered in the structure's order.", "The listed frequencies are harmonic, at Γ and transverse, with each degenerate set given once. Stability away from Γ wasn't calculated.", "The static permittivity is for a cell that keeps its shape, so it leaves out any part from a piezoelectric strain.", "The remaining notes are on the crystal's structure and ground state.", "With spin–orbit coupling a gap in r²SCAN is usually too narrow, so it needn't be nearer the real one than the gap without."], "caution": "Some of these results are doubtful; see the notes after them.", "values": {"static_permittivity": 51.5, "electronic_permittivity": 5.46, "ionic_permittivity": 46.1, "refractive_index": 2.34, "principal_refractive_indices": [2.317, 2.317, 2.375], "birefringence": 0.058, "reflectance_below_the_gap": 0.16, "electronic_polarisability_Å3_per_formula_unit": 48.0, "static_permittivity_tensor": [[39.6, 0, 0], [0, 39.6, 0], [0, 0, 75.4]], "electronic_permittivity_tensor": [[5.37, 0, 0], [0, 5.37, 0], [0, 0, 5.64]], "born_charges_e": [{"site": "Bi", "mean": 5.01, "tensor": [[4.8, 0, 0], [0, 4.8, 0], [0, 0, 5.43]]}, {"site": "Ta1", "mean": 7.44, "tensor": [[7.09, 0, 0], [0, 7.09, 0], [0, 0, 8.14]]}, {"site": "Ta2", "mean": 7.4, "tensor": [[6.79, 0.22, -0.67], [0.17, 7.52, -0.03], [0.03, -0.42, 7.88]]}, {"site": "O1", "mean": -2.92, "tensor": [[-3.33, 0.15, 0], [-0.15, -3.33, 0], [0, 0, -2.08]]}, {"site": "O2", "mean": -2.91, "tensor": [[-3.64, -0.24, 0], [0.24, -3.64, 0], [0, 0, -1.43]]}, {"site": "O3", "mean": -2.98, "tensor": [[-1.1, -0.08, 0], [-0.02, -1.29, 0], [0, 0, -6.55]]}, {"site": "O4", "mean": -3.15, "tensor": [[-1.22, -0.13, 1.02], [-0.29, -3.64, 0.64], [0.95, 0.74, -4.59]]}, {"site": "O5", "mean": -2.89, "tensor": [[-4.48, 1.37, -0.09], [1.45, -3.09, -0.03], [0.07, -0.13, -1.11]]}], "infrared_active_frequencies_cm-1": [46, 50, 66, 135, 154, 154, 160, 160, 176, 182, 197, 202, 220, 226, 256, 260, 267, 292, 293, 310, 319, 321, 323, 349, 356, 375, 394, 407, 471, 492, 493, 513, 556, 611, 625, 675, 679, 880, 881, 930], "permittivity_that_each_adds": [0.11, 4.83, 0.93, 5.85, 2.17, 9.88, 1.61, 2.67, 2.21, 0.12, 0.72, 0.07, 0.98, 0.16, 0.84, 3.03, 4.35, 0.66, 0.01, 0.06, 0.17, 0.96, 0.06, 0.01, 0.17, 0.34, 0.03, 0.04, 0.01, 1.02, 0.38, 0.96, 0.34, 0.04, 0.0, 0.09, 0.0, 0.07, 0.01, 0.12], "other_optical_frequencies_cm-1": [41, 52, 55, 56, 90, 94, 122, 130, 152, 154, 158, 164, 165, 172, 174, 186, 191, 200, 217, 217, 218, 222, 229, 239, 240, 241, 275, 285, 304, 304, 310, 312, 325, 327, 345, 349, 357, 365, 384, 412, 413, 428, 433, 450, 466, 470, 477, 479, 480, 524, 555, 558, 573, 626, 630, 632, 652, 653, 701, 706, 738, 840, 841, 920, 922, 992], "highest_polar_longitudinal_frequency_cm-1": 992}, "structure": {"cell": {"a": 6.226, "c": 20.055}, "sites": [["Bi", "2a", 0, 0, 0], ["Ta", "2c", "1/3", "2/3", 0], ["Ta", "12l", 0.0266, 0.3341, 0.1564], ["O", "4g", 0, 0, 0.134], ["O", "4h", "1/3", "2/3", 0.1669], ["O", "6k", 0.0437, 0.2922, 0.25], ["O", "12l", 0.0991, 0.3832, 0.0571], ["O", "12l", 0.4209, 0.0875, 0.6537]], "relaxed_in": "r²SCAN", "starting_structure": "a measured one from the Crystallography Open Database"}, "ground_state": {"method": "r²SCAN", "program": "dft", "energy_above_hull_meV_per_atom": 0, "magnetic_order": "none"}, "notes_on_the_results": {"notes": ["The k-mesh may be coarse for the vibrations. It wasn't refined further, since a small error in their forces would change the static permittivity by under 4%.", "Of the 46.1 that the ions add to the mean permittivity, 9.88 comes from the vibration at 154 cm⁻¹ (kinetic energy 54% Ta and 44% O), 5.85 from that at 135 cm⁻¹ (63% Ta, 25% O and 12% Bi) and 4.83 from that at 50 cm⁻¹ (78% Bi and 18% Ta). The lowest vibration that adds 0.1 or more is at 46 cm⁻¹ (84% Ta and 14% O), and adds 0.11. The polar vibrations' mean frequency, weighted by what each adds and taken over inverse squares, is 116 cm⁻¹.", "The lowest optical vibration's kinetic energy is 67% Ta and 24% Bi, and the highest one's 96% O.", "The remaining notes are on the crystal's structure and ground state.", "The ground state's band edges weren't searched for again with spin–orbit coupling, so its gap with that may be too wide.", "Without spin–orbit coupling, a wide gap in r²SCAN of an oxide of Bi is typically within about 10% of the measured edge of absorption."]}, "run_times": {"this_property": ["r²SCAN DFPT Γ-point phonons, permittivity and Born charges with their ground state (54 atoms, 32 k-points, further k-points of its own for the field's response): 8.1 min on 16 vCPUs (AMD EPYC)."]}}